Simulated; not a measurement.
{"formula": "Cu2CoF9", "space_group": "C2/m", "property": "Bader charges", "method": {"name": "r²SCAN+U (U = 2.3 eV on Co), with Bader's analysis of the density", "program": "our DFT code", "known_error": "In our tests on over 100 crystals, our DFT code's and VASP's mean charges of an element differed by 0.01 e in the median, and by about 0.3 e at most, in perchlorates, where our DFT code's match a calculation with all the electrons."}, "notes": ["A Bader charge is not an oxidation state: in a salt it's usually smaller, and in an alloy it also counts how the atoms share the space.", "Our own script averages the atoms' charges, and gives any maximum of the density on a bond between two like atoms of a non-metal or metalloid to those atoms.", "The remaining notes are on the crystal's structure and ground state.", "r²SCAN+U can choose the wrong magnetic order, or give one to a crystal that really has none.", "With a U, an order of the d orbitals can distort a crystal far more than it really does."], "caution": "The crystal's structure or ground state is in some doubt; see the notes after the results.", "structure": {"cell": {"a": 9.177, "b": 5.326, "c": 6.467, "beta": 90.49}, "sites": [["Cu", "4i", 0.334, 0, 0.6647], ["Co", "2a", 0, 0, 0], ["F", "2d", 0, 0.5, 0.5], ["F", "4f", 0.25, 0.25, 0.5], ["F", "4i", 0.1714, 0, 0.8357], ["F", "8j", 0.08, 0.2518, 0.1676]], "relaxed_in": "r²SCAN+U (U = 2.3 eV on Co)", "starting_structure": "a calculated one, made by putting other elements into a structure from the Materials Project or the Crystallography Open Database and relaxing it with the learned potential PET-OMat"}, "values": {"mean_charges_e": {"Cu": 1.82, "Co": 2.06, "F": -0.63}, "mean_basin_volumes_Å3": {"Cu": 6.8, "Co": 6.9, "F": 14.1}}, "ground_state": {"method": "r²SCAN+U", "program": "our DFT code", "energy_above_hull_meV_per_atom": 36, "magnetic_order": "antiferromagnetic"}, "notes_on_the_results": {"notes": ["The basins leave out 7% of the cell, where the density is under 0.001 electrons per bohr³.", "The remaining notes are on the crystal's structure and ground state.", "The crystal's structure is within 0.1 Å of space group P-3m1.", "The crystal's relaxation began in space group P-3m1 with 12 atoms in the primitive cell, and didn't keep that symmetry.", "The crystal has moments on Cu, which has no U, and in our tests on such compounds the gap in r²SCAN+U was typically a third of HSE06's."]}, "run_times": {"this_property": ["Our DFT code, r²SCAN+U single point with Bader charges (24 atoms, 120 k-points, spin-polarised): 33 s on 16 vCPUs (AMD EPYC)."]}}